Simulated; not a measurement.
{"formula": "GaAl3N4", "space_group": "Pmn2_1", "property": "infrared spectrum", "method": {"name": "r²SCAN, from the harmonic vibrations at Γ and the Born charges", "program": "dft", "known_error": "In our tests of r²SCAN on 200 measured infrared and Raman lines of 41 crystals, half of the frequencies were within 1.6% and nine in ten within 7%, soft ones worst, but no intensity was compared with a measurement."}, "notes": ["By symmetry, the optical modes are 10A2, seen in Raman spectra alone; and 13A1 + 9B1 + 13B2, seen in both Raman and infrared spectra.", "Only a few kinds of bond are examined in naming a mode's motion, so it may also stretch others.", "The lines are at their harmonic, transverse frequencies. Stability away from Γ wasn't calculated. Intensities are areas, averaged over directions and for a mole of the formula as it's written. A relative one has the largest as 100, and is null where symmetry forbids the line. Brackets give the direction of the field that is absorbed. Only the main shares of the kinetic energy are given.", "The remaining notes are on the crystal's structure and ground state.", "The gap in r²SCAN is typically 20 to 30% too narrow, by our tests."], "values": {"infrared_active_lines": 35, "strongest_line_cm-1": 600, "its_intensity_km_per_mol": 2301, "total_intensity_km_per_mol": 8108, "highest_polar_longitudinal_frequency_cm-1": 888, "lines": [{"frequency_cm-1": 173, "symmetry": "A2", "relative_intensity": null, "raman_active": true, "kinetic_energy": "Ga 74%"}, {"frequency_cm-1": 186, "symmetry": "A1 (∥ c)", "relative_intensity": 0, "raman_active": true, "kinetic_energy": "Ga 75%"}, {"frequency_cm-1": 200, "symmetry": "B2 (∥ b)", "relative_intensity": 0, "raman_active": true, "kinetic_energy": "Ga 88%"}, {"frequency_cm-1": 235, "symmetry": "A2", "relative_intensity": null, "raman_active": true, "kinetic_energy": "Al 70%, N 30%"}, {"frequency_cm-1": 266, "symmetry": "B1 (∥ a)", "relative_intensity": 0, "raman_active": true, "kinetic_energy": "Ga 49%, Al 36%"}, {"frequency_cm-1": 277, "symmetry": "A1 (∥ c)", "relative_intensity": 0, "raman_active": true, "kinetic_energy": "Al 64%, N 24%"}, {"frequency_cm-1": 282, "symmetry": "A1 (∥ c)", "relative_intensity": 1, "raman_active": true, "kinetic_energy": "Ga 61%, Al 28%"}, {"frequency_cm-1": 290, "symmetry": "B2 (∥ b)", "relative_intensity": 0, "raman_active": true, "kinetic_energy": "Ga 50%, Al 36%"}, {"frequency_cm-1": 299, "symmetry": "A2", "relative_intensity": null, "raman_active": true, "kinetic_energy": "Al 78%, N 22%"}, {"frequency_cm-1": 308, "symmetry": "B2 (∥ b)", "relative_intensity": 0, "raman_active": true, "kinetic_energy": "Al 72%, N 18%"}, {"frequency_cm-1": 323, "symmetry": "B1 (∥ a)", "relative_intensity": 0, "raman_active": true, "kinetic_energy": "Al 76%, N 22%"}, {"frequency_cm-1": 380, "symmetry": "A2", "relative_intensity": null, "raman_active": true, "kinetic_energy": "Al 58%, N 24%, Ga 18%"}, {"frequency_cm-1": 401, "symmetry": "B1 (∥ a)", "relative_intensity": 0, "raman_active": true, "kinetic_energy": "Al 83%"}, {"frequency_cm-1": 408, "symmetry": "A2", "relative_intensity": null, "raman_active": true, "kinetic_energy": "Al 88%"}, {"frequency_cm-1": 409, "symmetry": "A1 (∥ c)", "relative_intensity": 0, "raman_active": true, "kinetic_energy": "Al 87%"}, {"frequency_cm-1": 437, "symmetry": "B2 (∥ b)", "relative_intensity": 0, "raman_active": true, "kinetic_energy": "Al 68%, N 31%"}, {"frequency_cm-1": 451, "symmetry": "B1 (∥ a)", "relative_intensity": 1, "raman_active": true, "kinetic_energy": "Al 81%"}, {"frequency_cm-1": 480, "symmetry": "A1 (∥ c)", "relative_intensity": 0, "raman_active": true, "kinetic_energy": "Al 78%"}, {"frequency_cm-1": 484, "symmetry": "B2 (∥ b)", "relative_intensity": 0, "raman_active": true, "kinetic_energy": "Al 73%, N 23%"}, {"frequency_cm-1": 501, "symmetry": "A1 (∥ c)", "relative_intensity": 0, "raman_active": true, "kinetic_energy": "Al 87%"}, {"frequency_cm-1": 515, "symmetry": "B2 (∥ b)", "relative_intensity": 0, "raman_active": true, "kinetic_energy": "Al 78%"}, {"frequency_cm-1": 590, "symmetry": "A2", "relative_intensity": null, "raman_active": true, "kinetic_energy": "N 87%", "motion": "stretches Ga–N"}, {"frequency_cm-1": 600, "symmetry": "A1 (∥ c)", "relative_intensity": 100, "raman_active": true, "kinetic_energy": "N 72%, Al 27%", "motion": "stretches Al–N and Ga–N"}, {"frequency_cm-1": 606, "symmetry": "B2 (∥ b)", "relative_intensity": 1, "raman_active": true, "kinetic_energy": "N 70%, Al 28%", "motion": "stretches Ga–N and Al–N"}, {"frequency_cm-1": 620, "symmetry": "A1 (∥ c)", "relative_intensity": 4, "raman_active": true, "kinetic_energy": "N 79%, Al 19%", "motion": "stretches Ga–N and Al–N"}, {"frequency_cm-1": 623, "symmetry": "B2 (∥ b)", "relative_intensity": 43, "raman_active": true, "kinetic_energy": "N 82%, Al 15%", "motion": "stretches Ga–N and Al–N"}, {"frequency_cm-1": 625, "symmetry": "B1 (∥ a)", "relative_intensity": 48, "raman_active": true, "kinetic_energy": "N 78%, Al 20%", "motion": "stretches Ga–N and Al–N"}, {"frequency_cm-1": 639, "symmetry": "A1 (∥ c)", "relative_intensity": 5, "raman_active": true, "kinetic_energy": "N 95%", "motion": "stretches Ga–N"}, {"frequency_cm-1": 659, "symmetry": "A2", "relative_intensity": null, "raman_active": true, "kinetic_energy": "N 74%, Al 26%", "motion": "stretches Al–N"}, {"frequency_cm-1": 662, "symmetry": "B2 (∥ b)", "relative_intensity": 42, "raman_active": true, "kinetic_energy": "N 70%, Al 30%", "motion": "stretches Al–N"}, {"frequency_cm-1": 665, "symmetry": "A2", "relative_intensity": null, "raman_active": true, "kinetic_energy": "N 70%, Al 30%", "motion": "stretches Al–N"}, {"frequency_cm-1": 667, "symmetry": "B1 (∥ a)", "relative_intensity": 0, "raman_active": true, "kinetic_energy": "N 97%", "motion": "stretches Al–N"}, {"frequency_cm-1": 678, "symmetry": "B1 (∥ a)", "relative_intensity": 56, "raman_active": true, "kinetic_energy": "N 73%, Al 27%", "motion": "stretches Al–N"}, {"frequency_cm-1": 678, "symmetry": "A1 (∥ c)", "relative_intensity": 9, "raman_active": true, "kinetic_energy": "N 82%, Al 17%", "motion": "stretches Al–N"}, {"frequency_cm-1": 691, "symmetry": "B2 (∥ b)", "relative_intensity": 22, "raman_active": true, "kinetic_energy": "N 76%, Al 24%", "motion": "stretches Al–N"}, {"frequency_cm-1": 693, "symmetry": "A1 (∥ c)", "relative_intensity": 0, "raman_active": true, "kinetic_energy": "N 84%, Al 16%", "motion": "stretches Al–N"}, {"frequency_cm-1": 697, "symmetry": "B1 (∥ a)", "relative_intensity": 7, "raman_active": true, "kinetic_energy": "N 77%, Al 23%", "motion": "stretches Al–N"}, {"frequency_cm-1": 699, "symmetry": "A2", "relative_intensity": null, "raman_active": true, "kinetic_energy": "N 81%, Al 19%", "motion": "stretches Al–N"}, {"frequency_cm-1": 705, "symmetry": "A1 (∥ c)", "relative_intensity": 5, "raman_active": true, "kinetic_energy": "N 86%", "motion": "stretches Al–N"}, {"frequency_cm-1": 716, "symmetry": "B1 (∥ a)", "relative_intensity": 0, "raman_active": true, "kinetic_energy": "N 88%", "motion": "stretches Al–N"}, {"frequency_cm-1": 725, "symmetry": "B2 (∥ b)", "relative_intensity": 0, "raman_active": true, "kinetic_energy": "N 93%", "motion": "stretches Al–N"}, {"frequency_cm-1": 732, "symmetry": "B2 (∥ b)", "relative_intensity": 0, "raman_active": true, "kinetic_energy": "N 93%", "motion": "stretches Al–N"}, {"frequency_cm-1": 747, "symmetry": "A1 (∥ c)", "relative_intensity": 0, "raman_active": true, "kinetic_energy": "N 93%", "motion": "stretches Al–N"}, {"frequency_cm-1": 764, "symmetry": "A2", "relative_intensity": null, "raman_active": true, "kinetic_energy": "N 86%", "motion": "stretches Al–N"}, {"frequency_cm-1": 766, "symmetry": "B2 (∥ b)", "relative_intensity": 4, "raman_active": true, "kinetic_energy": "N 82%, Al 17%", "motion": "stretches Al–N"}]}, "structure": {"cell": {"a": 6.248, "b": 5.41, "c": 5.039}, "sites": [["Ga", "2a", 0, 0.1661, 0], ["Al", "2a", 0, 0.8314, 0.4996], ["Al", "4b", 0.2499, 0.3339, 0.4995], ["N", "2a", 0, 0.1651, 0.3899], ["N", "2a", 0, 0.8248, 0.876], ["N", "4b", 0.2444, 0.6631, 0.3758]], "relaxed_in": "r²SCAN", "starting_structure": "a calculated one from the Alexandria database"}, "ground_state": {"method": "r²SCAN", "program": "dft", "energy_above_hull_meV_per_atom": 2, "magnetic_order": "none"}, "notes_on_the_results": {"notes": ["The Born charges, as means over directions and each element's atoms, are 2.61 for Ga, 2.59 for Al and −2.60 for N."]}, "run_times": {"this_property": ["r²SCAN DFPT Γ-point phonons, permittivity and Born charges with their ground state (16 atoms, 54 k-points, further k-points of its own for the field's response): 25 s on 16 vCPUs (AMD EPYC)."]}}